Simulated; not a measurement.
{"formula": "Mg4In2Ga3", "space_group": "C2/m", "property": "Bader charges", "method": {"name": "r²SCAN, with Bader's analysis of the density", "program": "our DFT code", "known_error": "In our tests on over 100 crystals, our DFT code's and VASP's mean charges of an element differed by 0.01 e in the median, and by about 0.3 e at most, in perchlorates, where our DFT code's match a calculation with all the electrons."}, "notes": ["Sites are numbered by element in the order of the structure's list, and are given only where an element's atoms differ by 0.05 e or more.", "A Bader charge is not an oxidation state: in a salt it's usually smaller, and in an alloy it also counts how the atoms share the space.", "Our own script averages the atoms' charges, and gives any maximum of the density on a bond between two like atoms of a non-metal or metalloid to those atoms.", "Electrons between the atoms, as in an electride, count as an atom's unless the density has a maximum there."], "structure": {"cell": {"a": 9.419, "b": 4.38, "c": 9.381, "beta": 107.76}, "sites": [["Mg", "4i", 0.0151, 0, 0.3408], ["Mg", "4i", 0.337, 0, 0.1094], ["In", "4i", 0.3256, 0, 0.7728], ["Ga", "2a", 0, 0, 0], ["Ga", "4i", 0.3471, 0, 0.4448]], "relaxed_in": "r²SCAN", "starting_structure": "a calculated one from the Alexandria database"}, "values": {"mean_charges_e": {"Mg": 1.46, "In": -1.25, "Ga": -1.12}, "charges_of_unlike_sites_e": {"Ga1": -1.45, "Ga2": -0.96}, "mean_basin_volumes_Å3": {"Mg": 7.5, "In": 34.1, "Ga": 28.7}}, "ground_state": {"method": "r²SCAN", "program": "our DFT code", "energy_above_hull_meV_per_atom": 82, "magnetic_order": "none"}, "run_times": {"this_property": ["Our DFT code, r²SCAN single point with Bader charges (9 atoms, 576 k-points): 12 s on 16 vCPUs (AMD EPYC)."]}}